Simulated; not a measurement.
{"property": "XPS core-level shifts at a defect", "host": "wurtzite GaN", "formula": "GaN", "space_group": "P6_3mc", "defect": "In on a site of Ga next to Si on a site of Ga", "symbol": "In_Ga–Si_Ga(+1)", "charge": 1, "series": ["Core-level shifts of Si in wurtzite GaN", "Core-level shifts of In in wurtzite GaN", "Core-level shifts of the host's atoms around a guest on a site of Ga next to Si on a site of Ga in wurtzite GaN"], "method": "Every value is calculated by DFT, and not measured, in the plane-wave PAW program VASP 6.6.1. The cell has 156 sites, on a lattice from r²SCAN in our DFT code, with one mean-value k-point, a cutoff of 410 eV, a finer grid for the density than usual and the PAW files Ga_d_GW, In_d, N and Si_GW. The start is the lowest state of this charge in an earlier search of many sites, shapes and spins, in r²SCAN and HSE06. Its relaxation is in the meta-GGA r²SCAN, as a closed shell. That state's bonds, charges and core levels are used to choose at most three atoms, within 5.5 Å of the defect. On that structure, r²SCAN, the screened hybrid HSE06 and the GGA PBEsol give each one's binding energy as the difference of two total energies (ΔSCF), without and with a whole core hole. Its electron leaves the cell, the valence electrons relax, and the atoms and the other core electrons are held. The hole has no spin, and there is no spin–orbit coupling. Such an energy holds a constant of the PAW file, so only its shift is given, from a reference in the same supercell. Our own code aligns each cell with the perfect one by its far atoms' core levels, and takes out the potential of a charged defect's images, as Kumagai and Oba's point charges (Phys. Rev. B 89, 195205) in the crystal's calculated static permittivity. Bader charges are from critic2, with the smooth valence density summed in the whole density's basins, so they can differ from all-electron ones. The warm-ups start from neutral atoms' density, which in a charged cell draws a harmless warning from VASP's mixer (BRMIX).", "definitions": "A positive shift is to a higher binding energy. It's that between two peaks of one sample, with one Fermi level, in the limit of few defects. A defect that moves the Fermi level also moves all the peaks together, which isn't counted. A charged defect's own potential is counted, with no screening by free carriers or by a nearby defect of the other sign. The initial-state part is from the Kohn–Sham core level in the ground state, and the screening part is the rest, which is negative where the electrons screen the hole better than at the reference. The final state is the one that an SCF with a closed shell reached, and there are no satellites, widths or intensities. Few atoms lie beside a dilute defect, so a shift doesn't show that its peak could be seen. A small v is a vacancy.", "lab_check": "This method missed its lab check, whose mark was a mean miss of 25%. On 36 shifts of a host's atom with one or two known bonds changed, r²SCAN's mean miss was 0.63 eV, or 56% of the measured shifts' mean size (59% in HSE06 and 52% in PBEsol). Of the 34 that were measured at 0.3 eV or more, it gave 33 the right sign and 1 almost no shift, but it gave the smaller shift of Si–H in silicon the wrong sign. All are lines of O, C, Si, Ge or As, so no metal's line was checked, and none was measured at a lone defect in a bulk crystal. They are of the same bond at a surface, at an interface or in a film, where its strain, screening and charge differ. Our shift was too large in 13 of the 14 where our defect was charged (mostly O–H), and too small in 15 of the 22 where it was neutral. On 6 shifts between two forms of a guest, mostly in heavily doped or implanted samples, r²SCAN's mean miss was 2.55 eV (89%), with every sign right. Most of that miss is from two shifts in SiO₂ between forms of opposite charge, which it made about 2.5 times too large.", "known_error": "In our tests in r²SCAN, a cell about twice as large moved 35 shifts at 16 charged defects by a mean 0.02 eV (1.5% of their mean size) and at most 0.08, and 12 shifts at 6 neutral ones by a mean 0.04 eV (6%) and at most 0.15, at a deep defect in silicon. A cutoff of 600 eV with harder PAW files for the light elements moved 20 shifts by a mean 0.01 eV (0.7%). Like atoms' core levels in the perfect cells differ by up to 0.04 eV, and mostly by under 0.01, so a shift of under 0.1 eV means little. Searching 61 defects again, with three times the random moves, found a lower state at 7 of their 183 stable charges (4%).", "notes": ["In our tests on a few gas molecules, the frozen core of this PAW file for Si made Si 2p shifts about 10% larger than all-electron ΔSCF's in PySCF with bonds to F or Cl, and about 20% with bonds to O."], "lines": [{"line": "Si 2p", "atom": "Si1", "which": "the defect's own Si", "neighbours_in_r²SCAN": "4 N at 1.76 to 1.79 Å", "Bader_charge_in_r²SCAN_e": 3.04, "against": "the line of Si_Ga(+1) in the same crystal", "shift_eV": {"r²SCAN": -0.06, "HSE06": -0.05, "PBEsol": -0.06}, "agreement_between_methods": "The three methods agree that it's within 0.1 eV of zero. They span 0.01 eV.", "parts_in_r²SCAN_eV": {"initial_state": -0.06, "screening": 0.0}, "alignment_and_images_included_in_r²SCAN_eV": 0.07, "reference_sites_in_r²SCAN": [{"neighbours": "4 N at 1.78 to 1.79 Å", "Bader_charge_e": 3.04}]}, {"line": "In 3d", "atom": "In2", "which": "the defect's own In", "neighbours_in_r²SCAN": "4 N at 2.10 to 2.15 Å", "Bader_charge_in_r²SCAN_e": 1.55, "against": "the line of In_Ga(0) in the same crystal", "shift_eV": {"r²SCAN": 0.51, "HSE06": 0.51, "PBEsol": 0.49}, "agreement_between_methods": "The three methods agree on the sign. They span 0.02 eV, or 4% of their mean size.", "parts_in_r²SCAN_eV": {"initial_state": 0.5, "screening": 0.01}, "alignment_and_images_included_in_r²SCAN_eV": 0.33, "reference_sites_in_r²SCAN": [{"neighbours": "4 N at 2.10 to 2.11 Å", "Bader_charge_e": 1.55}]}, {"line": "N 1s", "atom": "N3", "which": "the N whose bonds the defect changes most, or one of several such, which is on or near a site of its own, 1.8 Å from the nearest part of the defect", "neighbours_in_r²SCAN": "1 Si at 1.76 Å, 2 Ga at 1.99 to 2.00 Å and 1 In at 2.15 Å", "Bader_charge_in_r²SCAN_e": -1.85, "against": "the line of N in the perfect crystal", "shift_eV": {"r²SCAN": 0.72, "HSE06": 0.74, "PBEsol": 0.68}, "agreement_between_methods": "The three methods agree on the sign. They span 0.06 eV, or 8% of their mean size.", "parts_in_r²SCAN_eV": {"initial_state": 0.64, "screening": 0.08}, "alignment_and_images_included_in_r²SCAN_eV": 0.41, "reference_sites_in_r²SCAN": [{"neighbours": "4 Ga at 1.95 Å", "Bader_charge_e": -1.61}]}], "structure_in_r²SCAN": {"shape": "One Si lies on a 4-fold site of Ga, with 4 N at 1.76 to 1.79 Å. One In lies on a 4-fold site of Ga, with 4 N at 2.10 to 2.15 Å. Those two atoms are 3.22 Å apart.", "largest_force_eV_per_Å": 0.02, "triplet_above_the_closed_shell_at_this_structure_and_k_point_eV": 3.12, "nearest_and_most_shifted_atoms": {"columns": "atom, x, y and z (Å from the defect's middle), Bader charge (e), and initial-state shift (eV; Ga 2p, In 3d, N 1s and Si 2p) from its own site in the perfect crystal, or for one of the defect's own atoms from its reference", "rows": ["Si1 -0.811 -1.390 0.002 +3.04 -0.06", "In2 0.811 1.390 -0.002 +1.55 +0.50", "N3 -0.903 0.250 -0.626 -1.85 +0.64", "N4 -2.253 -2.239 -0.577 -1.86 +0.73", "N5 0.667 -2.200 -0.579 -1.86 +0.81", "N6 -0.786 -1.363 1.790 -1.86 +0.78", "N7 0.805 3.373 -0.683 -1.59 +0.23", "N8 2.532 0.405 -0.683 -1.60 +0.20", "N9 0.811 1.393 2.106 -1.60 +0.25", "Ga10 -3.958 -1.353 0.016 +1.62 +0.51", "Ga11 -2.358 -2.280 -2.590 +1.62 +0.51", "Ga12 -2.380 -2.288 2.580 +1.62 +0.50", "Ga13 -2.356 -4.137 0.022 +1.62 +0.46", "Ga14 0.787 -4.118 0.017 +1.62 +0.51", "Ga15 0.813 -2.281 2.576 +1.62 +0.51", "Ga16 0.793 -2.272 -2.592 +1.62 +0.51"]}, "references": {"In_Ga(0)": "One In lies on a 4-fold site of Ga, with 4 N at 2.10 to 2.11 Å.", "Si_Ga(+1)": "One Si lies on a 4-fold site of Ga, with 4 N at 1.78 to 1.79 Å."}, "primitive_cell_Å": ["3.1839 0.0000 0.0000", "-1.5920 2.7574 0.0000", "0.0000 0.0000 5.1846"], "supercell_matrix": [[3, -1, 1], [-2, -3, 2], [1, -2, -2]], "nearest_image_Å": 12.6}, "run_times": ["r²SCAN relaxation in VASP, with core levels and a triplet's single point, 3 runs (156 atoms): 803 to 995 s each on 16 vCPUs (AMD EPYC).", "r²SCAN relaxation of the perfect cell in VASP, with core levels (156 atoms): 701 s on 16 vCPUs (AMD EPYC).", "r²SCAN single point in VASP, and its Bader charges in critic2, 4 runs (156 atoms): 422 to 705 s each on 16 vCPUs (AMD EPYC).", "r²SCAN single points without a core hole and with each, in VASP, from a semilocal warm-up, 4 runs (156 atoms): 641 to 3,077 s each on 16 vCPUs (AMD EPYC, Intel Xeon).", "HSE06 single point without a core hole, in VASP, from a semilocal warm-up, 4 runs (156 atoms): 2,448 to 3,034 s each on 16 vCPUs (AMD EPYC, Intel Xeon).", "HSE06 single point with a core hole, in VASP, from a semilocal warm-up, 6 runs (156 atoms): 1,726 to 3,708 s each on 16 vCPUs (AMD EPYC, Intel Xeon).", "PBEsol single points without a core hole and with each, in VASP, from a semilocal warm-up, 4 runs (156 atoms): 357 to 1,173 s each on 16 vCPUs (AMD EPYC).", "PBEsol single point without a core hole, in VASP, from a semilocal warm-up (156 atoms): 181 s on 16 vCPUs (Intel Xeon)."]}